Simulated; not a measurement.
{"formula": "HfTiIr2Sb2", "space_group": "Pm", "property": "electric field gradients and quadrupole couplings", "method": {"name": "r²SCAN", "program": "dft", "known_error": "These runs use's own PAW data, which differ from the ground state's."}, "notes": ["The gradients are for atoms at rest. Vzz is the tensor's principal value of largest size. A coupling is the size of eQVzz/h, for the isotope's tabulated quadrupole moment Q (Stone, IAEA, INDC(NDS)-0833, 2021). A site's number counts its element's sites in the structure's order.", "Spin–orbit coupling is left out, which can move the gradients at and beside Hf, Ir and Sb. In our tests it moved some heavy elements' by next to nothing, and Bi's in Bi₂Se₃ by over half.", "The remaining notes are on the crystal's structure and ground state.", "With spin–orbit coupling a gap in r²SCAN is usually too narrow, so it needn't be nearer the real one than the gap without."], "caution": "Some of these results are doubtful; see the notes after them.", "values": {"sites": {"Hf1": {"Vzz_1e21_V_per_m2": -2.15, "asymmetry": 0.58, "isotope": "177Hf", "quadrupole_coupling_size_MHz": 175, "highest_NQR_line_MHz": 36.1}, "Hf2": {"Vzz_1e21_V_per_m2": 1.19, "asymmetry": 0.75, "isotope": "177Hf", "quadrupole_coupling_size_MHz": 96.7, "highest_NQR_line_MHz": 19.5}, "Hf3": {"Vzz_1e21_V_per_m2": -1.51, "asymmetry": 0.44, "isotope": "177Hf", "quadrupole_coupling_size_MHz": 123, "highest_NQR_line_MHz": 25.8}, "Hf4": {"Vzz_1e21_V_per_m2": -1.3, "asymmetry": 0.99, "isotope": "177Hf", "quadrupole_coupling_size_MHz": 106, "highest_NQR_line_MHz": 20.3}, "Ti1": {"Vzz_1e21_V_per_m2": 0.31, "asymmetry": 0.86, "isotope": "49Ti", "quadrupole_coupling_size_MHz": 1.87, "highest_NQR_line_MHz": 0.368}, "Ti2": {"Vzz_1e21_V_per_m2": 0.46, "asymmetry": 0.21, "isotope": "49Ti", "quadrupole_coupling_size_MHz": 2.75, "highest_NQR_line_MHz": 0.586}, "Ti3": {"Vzz_1e21_V_per_m2": -0.31, "asymmetry": 0.27, "isotope": "49Ti", "quadrupole_coupling_size_MHz": 1.85, "highest_NQR_line_MHz": 0.392}, "Ti4": {"Vzz_1e21_V_per_m2": 0.35, "asymmetry": 0.71, "isotope": "49Ti", "quadrupole_coupling_size_MHz": 2.09, "highest_NQR_line_MHz": 0.424}, "Ir1": {"Vzz_1e21_V_per_m2": 6.91, "asymmetry": 0.05, "Vzz_axis": "along its bonds to Sb and Ti", "isotope": "191Ir", "quadrupole_coupling_size_MHz": 136, "highest_NQR_line_MHz": 68.2}, "Ir2": {"Vzz_1e21_V_per_m2": -7.68, "asymmetry": 0.82, "Vzz_axis": "along a", "isotope": "191Ir", "quadrupole_coupling_size_MHz": 152, "highest_NQR_line_MHz": 83.9}, "Ir3": {"Vzz_1e21_V_per_m2": -5.92, "asymmetry": 0.05, "Vzz_axis": "along its bonds to Hf and Sb", "isotope": "191Ir", "quadrupole_coupling_size_MHz": 117, "highest_NQR_line_MHz": 58.5}, "Ir4": {"Vzz_1e21_V_per_m2": -7.14, "asymmetry": 0.91, "Vzz_axis": "along a", "isotope": "191Ir", "quadrupole_coupling_size_MHz": 141, "highest_NQR_line_MHz": 79.5}, "Ir5": {"Vzz_1e21_V_per_m2": -7.02, "asymmetry": 0.92, "Vzz_axis": "along b", "isotope": "191Ir", "quadrupole_coupling_size_MHz": 138, "highest_NQR_line_MHz": 78.3}, "Ir6": {"Vzz_1e21_V_per_m2": 6.87, "asymmetry": 0.17, "Vzz_axis": "along its bonds to Sb and Ti", "isotope": "191Ir", "quadrupole_coupling_size_MHz": 135, "highest_NQR_line_MHz": 68.1}, "Ir7": {"Vzz_1e21_V_per_m2": 0.28, "asymmetry": 0.38, "Vzz_axis": "along its bonds to Sb and Ti", "isotope": "191Ir", "quadrupole_coupling_size_MHz": 5.54, "highest_NQR_line_MHz": 2.84}, "Ir8": {"Vzz_1e21_V_per_m2": 7.26, "asymmetry": 0.21, "Vzz_axis": "along its bonds to Sb and Ti", "isotope": "191Ir", "quadrupole_coupling_size_MHz": 143, "highest_NQR_line_MHz": 72.2}, "Sb1": {"Vzz_1e21_V_per_m2": -2.55, "asymmetry": 0.05, "isotope": "121Sb", "quadrupole_coupling_size_MHz": 33.5, "highest_NQR_line_MHz": 10.1}, "Sb2": {"Vzz_1e21_V_per_m2": 2.5, "asymmetry": 0.59, "isotope": "121Sb", "quadrupole_coupling_size_MHz": 32.8, "highest_NQR_line_MHz": 9.3}, "Sb3": {"Vzz_1e21_V_per_m2": -1.0, "asymmetry": 0.59, "isotope": "121Sb", "quadrupole_coupling_size_MHz": 13.1, "highest_NQR_line_MHz": 3.72}, "Sb4": {"Vzz_1e21_V_per_m2": -2.16, "asymmetry": 0.13, "isotope": "121Sb", "quadrupole_coupling_size_MHz": 28.4, "highest_NQR_line_MHz": 8.48}, "Sb5": {"Vzz_1e21_V_per_m2": -1.97, "asymmetry": 0.42, "isotope": "121Sb", "quadrupole_coupling_size_MHz": 25.9, "highest_NQR_line_MHz": 7.53}, "Sb6": {"Vzz_1e21_V_per_m2": 2.18, "asymmetry": 0.65, "isotope": "121Sb", "quadrupole_coupling_size_MHz": 28.6, "highest_NQR_line_MHz": 8.0}, "Sb7": {"Vzz_1e21_V_per_m2": 2.27, "asymmetry": 0.62, "isotope": "121Sb", "quadrupole_coupling_size_MHz": 29.8, "highest_NQR_line_MHz": 8.41}, "Sb8": {"Vzz_1e21_V_per_m2": -1.92, "asymmetry": 0.55, "isotope": "121Sb", "quadrupole_coupling_size_MHz": 25.2, "highest_NQR_line_MHz": 7.17}}}, "structure": {"cell": {"a": 8.796, "b": 4.401, "c": 13.192, "beta": 109.47}, "sites": [["Hf", "1a", 0, 0, 0], ["Hf", "1a", 0.2501, 0, 0.4972], ["Hf", "1a", 0.5019, 0, 0], ["Hf", "1b", 0.1236, 0.5, 0.7471], ["Ti", "1a", 0.7497, 0, 0.4988], ["Ti", "1b", 0.3764, 0.5, 0.25], ["Ti", "1b", 0.6264, 0.5, 0.7487], ["Ti", "1b", 0.8756, 0.5, 0.25], ["Ir", "1a", 0.0564, 0, 0.6201], ["Ir", "1a", 0.3158, 0, 0.1277], ["Ir", "1a", 0.5664, 0, 0.6239], ["Ir", "1a", 0.8145, 0, 0.129], ["Ir", "1b", 0.1873, 0.5, 0.3703], ["Ir", "1b", 0.4412, 0.5, 0.8718], ["Ir", "1b", 0.6867, 0.5, 0.3743], ["Ir", "1b", 0.933, 0.5, 0.8727], ["Sb", "1a", 0.126, 0, 0.249], ["Sb", "1a", 0.3771, 0, 0.7466], ["Sb", "1a", 0.6268, 0, 0.2528], ["Sb", "1a", 0.8721, 0, 0.7476], ["Sb", "1b", 0.2516, 0.5, 0.0005], ["Sb", "1b", 0.5031, 0.5, 0.4989], ["Sb", "1b", 0.7514, 0.5, 0.0018], ["Sb", "1b", 0.9957, 0.5, 0.4948]], "relaxed_in": "r²SCAN", "starting_structure": "a calculated one from the Open Quantum Materials Database"}, "ground_state": {"method": "r²SCAN", "program": "dft", "energy_above_hull_meV_per_atom": 8, "magnetic_order": "none"}, "notes_on_the_results": {"notes": ["By Löwdin's projections in the DFT code, Ir2's d orbitals hold 8.16 electrons, and dxy + dx²−y² − (dxz + dyz)/2 − dz² is −0.01, with z along the axis of Vzz; Ir4's d orbitals hold 8.15 electrons, and dxy + dx²−y² − (dxz + dyz)/2 − dz² is −0.02, with z along the axis of Vzz; Ir8's d orbitals hold 8.15 electrons, and dxy + dx²−y² − (dxz + dyz)/2 − dz² is +0.01, with z along the axis of Vzz. These counts move charge from anions to cations, so they compare only between sites with like neighbours, and to about 0.03 electron. A positive imbalance makes Vzz more positive, but uneven p orbitals, which aren't counted, often outweigh it.", "The gradient at Ir1, Ir2, Ir3, Ir4, Ir5, Ir6, Ir7 and Ir8 is less sure than the known error says.", "Where the asymmetry is near 1, Vzz's sign and axis say little.", "The remaining notes are on the crystal's structure and ground state.", "The ground state's band edges weren't searched for again with spin–orbit coupling, so its gap with that may be too wide.", "Without spin–orbit coupling, a narrow gap in r²SCAN of a compound of Sb, Te, Hg or Tl can be too wide as well as too narrow."]}, "run_times": {"this_property": ["r²SCAN single point with electric field gradients (24 atoms, 72 k-points): 2.7 min on 4 vCPUs (Intel Xeon).", "r²SCAN single point (24 atoms, 72 k-points): 61 s on 16 vCPUs (AMD EPYC).", "Together these used 27 vCPU-minutes."]}}